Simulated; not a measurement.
{"formula": "NiPdIrO6", "space_group": "P-31c", "property": "band gap", "method": {"name": "HSE06, without phonons or spin–orbit coupling", "program": "dft", "known_error": "In our tests on 44 magnetic insulators of 3d metals, HSE06 missed the measured gap, mostly an edge of absorption, by 0.7 eV on average, and was usually too wide."}, "notes": ["The least direct gap is taken within one spin.", "HSE06's band edges were sought on its k-mesh, at points where the ground state's bands lie at or near their edges, and where its own levels pointed to a narrower gap. So a place that symmetry doesn't fix is usually taken from those bands, and is only rough.", "HSE06 with spin–orbit coupling isn't set up here for magnets.", "Spin–orbit coupling, which is left out, may change this gap.", "An atomic sphere holds only a third to three quarters of a 4d or 5d ion's spin.", "Coordinates of k are in the reciprocal axes of the conventional cell.", "The remaining notes are on the crystal's structure and ground state.", "The magnetic orders were compared without spin–orbit coupling, which is strong on Ir, and can change which is lowest.", "r²SCAN+U can choose the wrong magnetic order, or give one to a crystal that really has none."], "caution": "Some of these results are doubtful; see the notes after them.", "values": {"band_gap_eV": 0.88, "gap_type": "indirect", "valence_top_at": "near k = (0.56, −0.28, 0.39)", "conduction_bottom_at": "near k = (0.33, 0.33, 0.28)", "least_direct_gap_eV": 0.93, "least_direct_gap_at": "near k = (0.65, −0.33, 0.34)", "band_gap_with_spin_orbit_eV": null, "sizes_of_the_largest_moments_within_atomic_spheres_μB": {"Ni": 1.67, "Ir": 1.11, "O": 0.18}}, "structure": {"cell": {"a": 5.051, "c": 8.657}, "sites": [["Ni", "2b", 0, 0, 0], ["Pd", "2c", "1/3", "2/3", 0.25], ["Ir", "2d", "2/3", "1/3", 0.25], ["O", "12i", 0.0091, 0.3529, 0.6274]], "relaxed_in": "r²SCAN+U (U = 2.4 eV on Ni)", "starting_structure": "a calculated one from the Alexandria database"}, "ground_state": {"method": "r²SCAN+U", "program": "dft", "energy_above_hull_meV_per_atom": 85, "band_gap_eV": 0.07, "band_gap_with_spin_orbit_eV": 0.0, "magnetic_order": "ferrimagnetic", "kind_of_order_is_decided_in_this_method": false}, "notes_on_the_results": {"notes": ["At their nearest, the two edges' k-points lie 0.28 Å⁻¹ apart.", "Both edges belong to the minority spin.", "HSE06 can hold up moments and open a false gap in a compound of a 4d or 5d metal that is really a metal, as many ruthenates and molybdates are.", "The remaining notes are on the crystal's structure and ground state.", "The magnetic order is undecided, since the lowest states are too close to rank with confidence.", "The gap depends on the order: in r²SCAN+U and on the same k-points, another state, with opposed spins and no net moment, has a gap that is 0.23 eV wider."]}, "run_times": {"this_property": ["HSE06 single point with band energies, 4 runs (18 atoms, 48 k-points, spin-polarised): from 90 s (bands at 12 k-points) to 2.6 min (bands at 11 k-points) on 16 vCPUs (Intel Xeon), summing to 7.6 min.", "PBEsol+U single point, 4 runs (18 atoms, 18 k-points, spin-polarised): 14 to 29 s each on 4 vCPUs (Intel Xeon), summing to 71 s.", "PBEsol+U search for the lowest filling of the orbitals (18 atoms, 18 k-points, spin-polarised, light settings): 21 s on 4 vCPUs (Intel Xeon).", "Together these used 2.1 vCPU-hours."]}}